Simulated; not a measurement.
{"formula": "Sb(SeO3)F", "space_group": "P2_1/m", "property": "band gap under pressure", "method": {"name": "r²SCAN+rVV10, from cells of slightly less and more volume with the shape and atoms relaxed, at 0 K", "program": "dft", "known_error": "In our tests of r²SCAN on nine mostly stiff crystals without moments, the gap's dE/d ln V was on average 1.0 eV from the measured one and its dE/dP 7 meV per GPa, though a soft crystal's error per GPa can be many times that."}, "notes": ["Its molecules, chains or layers are only weakly bound to one another, so the modulus, and any slope per GPa, is rough.", "The slopes leave out spin–orbit coupling, which can change them.", "The remaining notes are on the crystal's structure and ground state.", "The gap in r²SCAN+rVV10 is typically 20 to 30% too narrow, by our tests."], "caution": "Some of these results are doubtful; see the notes after them.", "values": {"gap_slope_with_pressure_meV_per_GPa": -70.1, "gap_slope_with_log_volume_eV": 1.55, "least_direct_gap_slope_with_log_volume_eV": 0.27, "hydrostatic_bulk_modulus_GPa": 22.1}, "structure": {"cell": {"a": 4.439, "b": 6.844, "c": 6.535, "beta": 100.81}, "sites": [["Sb", "2e", 0.152, 0.25, 0.3465], ["Se", "2e", 0.8163, 0.25, 0.8412], ["O", "2e", 0.1451, 0.25, 0.0339], ["O", "4f", 0.0944, 0.5665, 0.3112], ["F", "2e", 0.7015, 0.25, 0.2707]], "relaxed_in": "r²SCAN+rVV10", "starting_structure": "a calculated one, made by putting other elements into a structure from the Materials Project or the Crystallography Open Database and relaxing it with the learned potential PET-OMat"}, "ground_state": {"method": "r²SCAN+rVV10", "program": "dft", "energy_above_hull_meV_per_atom": 45, "band_gap_eV": 3.96, "band_gap_with_spin_orbit_eV": 3.93, "magnetic_order": "none"}, "notes_on_the_results": {"notes": ["With 2% less and more volume (steps of 0.02 in ln V), and the shape and atoms relaxed, the pressure changes by +0.48 and −0.40 GPa, which is a bulk modulus of 22.1 GPa. Each 1% of volume changes a by 0.56%, b by 0.10% and c by 0.29%, and the angles too.", "The r²SCAN+rVV10 gap changes by −32 meV when squeezed and by +30 meV when stretched, so dE/d ln V is 1.55 eV and dE/dP is −70.1 meV per GPa.", "The least direct gap changes by −5 meV when squeezed and by +6 meV when stretched, so its dE/d ln V is 0.27 eV and its dE/dP is −12.4 meV per GPa.", "Its elastic constants didn't settle whether the structure is mechanically stable, and these results are for it with its symmetry kept.", "A slope of under 1 eV in the volume is within the method's error, so even its sign is unsure."]}, "run_times": {"this_property": ["r²SCAN+rVV10 relaxation in a fixed cell, 7 runs (12 atoms, 216 k-points): from 8 s (1 step) to 43 s (7 steps) on 16 vCPUs (AMD EPYC), summing to 2.7 min.", "r²SCAN+rVV10 single point with band energies, 3 runs (12 atoms, 48 k-points, bands at 78 k-points): 7 to 8 s each on 16 vCPUs (AMD EPYC), summing to 23 s.", "Together these used 49 vCPU-minutes."]}}